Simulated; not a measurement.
{"formula": "Tb2O3", "space_group": "P-3m1", "property": "elastic stiffness", "method": {"name": "r²SCAN, from the stresses under strains of about 1% with the atoms relaxed, at 0 K", "program": "our DFT code", "known_error": "In our tests of r²SCAN on semiconductors and insulators without moments, the bulk modulus was typically 6% from the measured one (167 crystals), and the shear modulus 4%, mostly too high (57)."}, "notes": ["The constants are the independent ones, in Voigt's notation, with x along a and y in the plane of a and b.", "The first three moduli are a polycrystal's, as Hill's means of Reuss's and Voigt's bounds, and they give the sound speeds and the Debye temperature. The hydrostatic bulk modulus is a single crystal's, in the limit of zero pressure. The minimum conductivity is Cahill's estimate of what vibrations alone would carry in the same solid fully disordered, at high temperature, and isn't the crystal's.", "An elastically stable crystal can still have unstable vibrations.", "With 4f held in the core, any softening from those electrons' order or their response to a strain is left out. In our tests on 19 such crystals of trivalent lanthanides, eight of them elements, the bulk modulus was typically 4% from the measured one.", "The remaining notes are on the crystal's structure and ground state.", "Tb is calculated as trivalent, with its 4f electrons held in the core, so their moment and levels are left out. Its PAW file is pslibrary's, regenerated with an added f projector that was set by agreement with VASP.", "Tb's filled 4f level can really lie above the anions' bands, and narrow the gap greatly.", "The gap in r²SCAN is usually too narrow, unless a real 4f level lies inside it."], "caution": "Some of these results are doubtful; see the notes after them.", "structure": {"cell": {"a": 3.684, "c": 5.837}, "sites": [["Tb", "2d", "1/3", "2/3", 0.2489], ["O", "1a", 0, 0, 0], ["O", "2d", "1/3", "2/3", 0.6459]], "relaxed_in": "r²SCAN", "starting_structure": "a calculated one from the Open Quantum Materials Database"}, "values": {"bulk_modulus_GPa": 155, "shear_modulus_GPa": 53.8, "young_modulus_GPa": 145, "poisson_ratio": 0.34, "elastically_stable": true, "elastic_constants_GPa": {"C11": 267, "C12": 153, "C13": 104, "C33": 182, "C44": 87.9, "C14": 50.1}, "density_g_per_cm3": 8.85, "hydrostatic_bulk_modulus_GPa": 149, "bulk_modulus_bounds_GPa": [149, 160], "shear_modulus_bounds_GPa": [37.4, 70.2], "universal_anisotropy_index": 4.5, "bulk_over_shear_modulus": 2.87, "young_moduli_along_x_y_z_GPa": [95.6, 95.6, 131], "linear_compressibilities_along_x_y_z_per_TPa": [1.42, 1.42, 3.86], "longitudinal_sound_speed_km_per_s": 5.06, "transverse_sound_speed_km_per_s": 2.47, "mean_sound_speed_km_per_s": 2.77, "debye_temperature_K": 344, "minimum_lattice_thermal_conductivity_W_per_m_K": 0.97}, "measured": ["Measured on Tb2O3 (C-type cubic bixbyite, Ia-3): bulk modulus 148 GPa (powder, 300 K, high-pressure XRD).", "Measured on Tb2O3 (cubic, Ia-3): density 7.81 g/cm³.", "Measured on Tb2O3 (Ia-3): density 7.87 g/cm³.", "Measured on Tb2O3 (Ia-3): density 7.91 g/cm³."], "ground_state": {"method": "r²SCAN", "program": "our DFT code", "energy_above_hull_meV_per_atom": 37, "magnetic_order_without_4f_moments": "none"}, "notes_on_the_results": {"notes": ["The crystal is so anisotropic that its polycrystal's shear modulus, and what follows from that, is only a rough guide.", "The remaining notes are on the crystal's structure and ground state.", "The crystal lies 37 meV per atom above another structure of this formula, a measured one (COD 1537837) in space group Ia-3."]}, "run_times": {"this_property": ["Our DFT code, r²SCAN relaxation in a fixed cell for the elastic constants, 4 runs (5 atoms, 288 k-points): from 15 s to 20 s (both of those: 4 steps) on 4 vCPUs (Intel Xeon), summing to 74 s."]}}